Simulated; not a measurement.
{"formula": "ScCoGa3", "space_group": "Pm-3m", "property": "relaxed structure and formation energy", "method": {"name": "r²SCAN", "program": "dft", "known_error": "On magnetic metals in our tests, it missed measured formation enthalpies by 0.08 eV per atom and volumes by 2% on average. Its competing phases and elements may have used any of our builds. Put on one zero, their energies agreed within 0.13 meV per atom in nine of ten, but about one magnetic run in fifty ended in another state."}, "notes": ["A learned potential took the relaxation's first steps, and DFT finished it. No distortion of lower symmetry was looked for, except any that an order of spins or orbitals brings, so the crystal may be unstable against one.", "The hull is built from a list of measured and predicted phases of these elements, in the same method. Most of those were relaxed by a learned potential and then loosely by DFT, which in a few left the potential's cell as it was.", "In our tests the cohesive energies of 22 transition metals missed by 0.4 eV per atom on average, and a compound carries its elements' errors in proportion.", "The states at the Fermi level are averaged over about 0.1 eV.", "A label such as Ga1 counts that element's sites, in the structure's order.", "The formation energy is relative to hcp Sc (ferromagnetic in r²SCAN, unlike the real metal; the moments lower that metal by about 40 meV per Sc atom), ferromagnetic fcc Co (lower in r²SCAN than its usual form) and α-Ga.", "Our list of phases has no other structure of this formula, so none was compared.", "r²SCAN puts the magnetic metals Cr, Fe and Co too low in energy beside many of their compounds, so one that has been made can seem unstable, most of all where that element is among its competing phases. In our tests, the formation energies of CoSb, Co₂P, Zr₂Co, HfCo₂, FeGe, FeSi and Cr₃Si lay about 0.1 to 0.2 eV per atom above measured ones, but those of Pt's alloys with Cr or Fe (CrPt₃, FePt, FePt₃ and Fe₃Pt) lay about as far below."], "caution": "Some of these results are doubtful; see the notes after them.", "structure": {"cell": {"a": 6.088}, "sites": [["Sc", "3c", 0, 0.5, 0.5], ["Co", "3d", 0.5, 0, 0], ["Ga", "1b", 0.5, 0.5, 0.5], ["Ga", "8g", 0.2149, 0.2149, 0.2149]], "relaxed_in": "r²SCAN", "before_relaxation": {"source": "a calculated one, made by putting other elements into a structure from the Materials Project or the Crystallography Open Database and relaxing it with the learned potential PET-OMat", "space_group": "Pm-3m", "cell": {"a": 6.141}, "sites": [["Sc", "3c", 0, 0.5, 0.5], ["Co", "3d", 0.5, 0, 0], ["Ga", "1b", 0.5, 0.5, 0.5], ["Ga", "8g", 0.2163, 0.2163, 0.2163]]}}, "values": {"formation_energy_eV_per_atom": -0.472, "energy_above_hull_meV_per_atom": 19, "cohesive_energy_eV_per_atom": 3.93, "band_gap_eV": 0.0, "states_at_fermi_level_per_eV_per_atom": 0.37, "unenhanced_sommerfeld_coefficient_mJ_per_K2_per_mol_of_atoms": 0.88, "density_g_per_cm3": 6.91, "volume_Å3_per_atom": 15.04, "magnetic_order": "ferrimagnetic", "kind_of_order_is_decided_in_this_method": true, "net_moment_μB_per_formula_unit": 0.3, "dimensions_of_bonding": 3, "is_polar": false, "nearest_neighbours_Å": {"Co–Ga": 2.54, "Ga–Ga": 2.62, "Sc–Ga": 2.78}, "neighbours": {"Sc": "10 Ga (8 at 2.78 and 2 at 3.04 Å) and 4 Co at 3.04 Å", "Co": "8 Ga at 2.54 Å and 4 Sc at 3.04 Å [cuboctahedron]", "Ga1": "8 Ga at 3.01 Å and 6 Sc at 3.04 Å", "Ga2": "3 Co at 2.54 Å, 4 Ga (3 at 2.62 and 1 at 3.01 Å) and 3 Sc at 2.78 Å"}, "lowest_mixture_of_other_formulas": [{"formula": "Sc2Co3Ga9", "space_group": "Cmcm", "share_of_atoms": 0.594, "formation_energy_eV_per_atom": -0.427, "structure_is_by_analogy": true}, {"formula": "Sc3CoGa5", "space_group": "P-62m", "share_of_atoms": 0.327, "formation_energy_eV_per_atom": -0.651, "structure_is_by_analogy": true}, {"formula": "ScCo6Ga6", "space_group": "Immm", "share_of_atoms": 0.079, "formation_energy_eV_per_atom": -0.296, "structure_is_by_analogy": true}], "energy_above_that_mixture_meV_per_atom": 19}, "notes_on_the_results": {"notes": ["DFT often gives a metal weak moments that the real one lacks, so this one's may not be real.", "In its magnetic order, a distortion strains the crystal by up to 0.4%, which is averaged out in the structure that is given."]}, "run_times": {"relaxation_and_ground_state": ["The learned potential PET-OMat, first guess at the structure, which DFT may not use (15 atoms): 10 s on 4 vCPUs (AMD EPYC).", "r²SCAN single point, 4 runs (15 atoms): from 8 s (128 k-points, light settings) to 20 s (128 k-points, spin-polarised, light settings) on 4 vCPUs (AMD EPYC), summing to 55 s.", "r²SCAN single point, 4 runs (spin-polarised): from 12 s (15 atoms, 500 k-points) to 33 s (30 atoms, 64 k-points, light settings) on 16 vCPUs (AMD EPYC), summing to 84 s.", "r²SCAN relaxation, 2 runs (15 atoms, 256 k-points, spin-polarised, 5 steps): 15 to 24 s each on 16 vCPUs (AMD EPYC).", "r²SCAN single point (15 atoms, 128 k-points, spin-polarised, light settings): 42 s on 4 vCPUs (AMD EPYC).", "r²SCAN single point with band energies (15 atoms, 392 k-points, bands at 113 k-points, spin-polarised): 26 s on 16 vCPUs (AMD EPYC).", "Together these used 47 vCPU-minutes."]}}